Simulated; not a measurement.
{"formula": "Sc2SbTe", "space_group": "P4/mmm", "property": "electric field gradients and quadrupole couplings", "method": {"name": "r²SCAN+rVV10", "program": "dft", "known_error": "In our tests on 74 crystals, 83 quadrupole couplings of various elements lay typically 10% from the measured ones, and within 25% four times in five, though small ones can be far off."}, "notes": ["Spin–orbit coupling is left out, which can move the gradients at and beside Sb and Te. In our tests it moved some heavy elements' by next to nothing, and Bi's in Bi₂Se₃ by over half."], "caution": "Some of these results are doubtful; see the notes after them.", "structure": {"cell": {"a": 4.141, "c": 5.853}, "sites": [["Sc", "1a", 0, 0, 0], ["Sc", "1d", 0.5, 0.5, 0.5], ["Sb", "1b", 0, 0, 0.5], ["Te", "1c", 0.5, 0.5, 0]], "relaxed_in": "r²SCAN+rVV10", "starting_structure": "a calculated one from the Alexandria database"}, "values": {"sites": null}, "ground_state": {"method": "r²SCAN+rVV10", "program": "dft", "energy_above_hull_meV_per_atom": 40, "magnetic_order": "none"}, "notes_on_the_results": {"notes": ["The gradients are for atoms at rest. Vzz is the tensor's principal value of largest size, in 10²¹ V/m², and η its asymmetry. C_Q is the size of eQVzz/h, for ¹²¹Sb, which has spin 5/2 and Q = −543 mb (Stone, IAEA, INDC(NDS)-0833, 2021). A site's number counts its element's sites in the structure's order. None is given as a value, since a gradient at Sb didn't settle.", "The gradient at Sb didn't settle, since its Vzz of about +0.14 changes by 0.16 on a coarser mesh of k-points.", "Vzz at other sites: Sc1 −1.78, Sc2 +1.80, Te −1.18.", "At another element's site that isn't called unsure, a coarser mesh of k-points may change the gradient by up to a quarter, or by 0.04 × 10²¹ V/m² where it is small.", "The remaining notes are on the crystal's structure and ground state.", "The crystal lies 40 meV per atom above another structure of this formula, one built by analogy with a form of Sc₂CTe, in space group P6_3/mmc."]}, "run_times": {"this_property": ["r²SCAN+rVV10 single point with electric field gradients, 2 runs (4 atoms): 9 s (3,920 k-points) and 15 s (10,108 k-points) on 16 vCPUs (AMD EPYC)."]}}